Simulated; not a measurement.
{"material": "amorphous SiO₂/largely crystalline HfO₂ with an oxide layer of 75% Ga and 25% Nb", "family": "dipole layers between amorphous silica and largely crystalline hafnia", "design": {"dopant": "Nb", "codopant": "Ga", "share": 75}, "added_cations_1e14_per_cm2": {"Ga": 5.44, "Nb": 1.81}, "method": "Learned potentials made this structure. NEP89 quenched the two films, and PET-MAD relaxed them, and then, with every mass set to 25 u, melted the middle of the stack at 5000 K, held it at 3200 K for 4.5 ps, cooled it to 1400 K in 9 ps and then to 100 K, and relaxed it. r²SCAN at 500 eV (PAW, Γ point, dipole correction) then relaxed it for up to 12 steps, towards 0.12 eV/Å. Atoms tagged 0 stayed where the potentials put them, and those tagged 2 moved as one body. The undoped stacks' and crystalline oxides' values were calculated beforehand in the DFT code, with the same PAW files. A threshold shift is the vacuum step of a blank, which is the same stack with a layer of HfO₂, less this stack's.", "check_against_measurements": "This method missed its check: for six elements, differences between mean shifts were 0.32 V off, where 0.25 was allowed and predicting no change gives 0.44. That supports a large change's direction, and not its size. The other quantities are unchecked. No measured shift was compared for Ga. No measured shift was compared for Nb.", "limits": "There is no silicon channel, gate metal or fixed charge, and the layer was put at the interface by hand. The potentials have no explicit long-range electrostatics. PET-MAD's energies favour large dipoles more than r²SCAN's do, so it probably exaggerates differences between layers. The slab's free faces can set its gap. The melt's height is fixed by an assumed volume for each oxide, which the added thickness mostly repeats.", "note": "This is one small glass. Its step scatters from glass to glass by 0.6 to 1.2 V, depending on the layer, so only the mean of many is a prediction. A state's shares are as the DFT code divides it among the atoms, and another division would give other shares.", "zero_of_the_shifts": "The blank only adds HfO₂ to HfO₂, which should shift nothing, yet its vacuum step lies 0.26 ± 0.05 V from that of the stack with no layer, for an unknown cause. So the zero of these shifts is unsure by about that much, and those from the blank were mostly more negative than the measured ones.", "threshold_shift_of_all_cells_V": {"mean": 0.107, "standard_error": 0.062, "cells": 126, "mean_from_the_stack_with_no_layer": 0.369}, "r2SCAN": {"vacuum_step_hafnia_less_silica_eV": -1.738, "slab_gap_eV": 3.861, "highest_filled_state_shares": {"Si": 0.01, "O": 0.94, "Hf": 0.0, "Ga": 0.05, "Nb": 0.0}, "lowest_empty_state_shares": {"Si": 0.0, "O": 0.4, "Hf": 0.1, "Ga": 0.1, "Nb": 0.41}, "threshold_shift_V": 0.194, "largest_force_left_eV_per_angstrom": 0.069, "dopants": {"Ga": {"effective_coordination_number": 4.12, "oxygen_bond_angstrom": 1.869, "share_of_its_oxygens_on_Si": 0.1, "share_of_its_oxygens_on_Hf": 0.6}, "Nb": {"effective_coordination_number": 4.03, "oxygen_bond_angstrom": 1.859, "share_of_its_oxygens_on_Si": 0.12, "share_of_its_oxygens_on_Hf": 0.38}}, "Si_O_Si_bridges": 46, "oxygens_on_one_Si": 4, "O_O_bonds": 0}, "structure_from_the_learned_potentials": {"cell_angstrom": [10.5, 10.5, 29.0], "elements": "Si O Si Si Si O O O O Si O O Si O O O O O Si O O Si O O Si Si O Si O Si O O O O Si O O Si O Si O O O Si Si O Si Si Si O Si O O O Si O O O O O O O O Si O O O O O Si O O Hf O Hf O O O O O O Hf O O O Hf Hf O Hf O O Hf Hf Hf O O Hf O Hf O O Hf Hf Hf O Hf O O O Hf O O Hf Hf Hf O O O O O O Hf O O Hf O O O O O O O O O O Hf O O Hf Hf O O O O Ga O Ga O O Nb O Ga O O O O O Nb O O Ga O Ga Ga O O", "tags": "0000100111000100000111001101100111011011100001101100001110011011110010002212121222122121222221112111211221222211221221211221112222211111121111111111111111111111111111", "positions_angstrom": [[8.664, 9.329, 6.323], [10.185, 8.838, 6.262], [7.684, 6.596, 6.176], [7.259, 2.282, 8.602], [7.793, 9.044, 11.718], [2.057, 10.131, 6.244], [5.978, 1.662, 7.809], [3.56, 4.867, 19.53], [4.657, 7.59, 11.885], [2.743, 2.379, 9.216], [9.453, 3.037, 5.33], [3.985, 9.291, 7.72], [4.941, 5.082, 6.35], [10.138, 10.419, 9.47], [10.035, 4.465, 7.579], [1.264, 8.725, 8.308], [8.048, 9.364, 7.843], [1.68, 3.224, 8.376], [7.469, 8.053, 8.643], [3.683, 9.953, 12.632], [3.548, 7.345, 9.528], [2.069, 9.903, 12.361], [6.226, 5.941, 5.833], [8.746, 0.332, 5.713], [5.179, 4.344, 9.296], [3.847, 6.555, 10.92], [8.416, 2.32, 7.487], [9.188, 0.83, 10.436], [4.166, 3.099, 9.393], [5.539, 1.998, 6.263], [4.389, 0.881, 5.992], [2.37, 6.284, 11.542], [0.362, 7.916, 10.505], [7.796, 1.307, 9.762], [3.386, 0.126, 7.034], [2.023, 2.441, 10.712], [0.471, 4.575, 10.078], [2.026, 5.938, 6.197], [8.786, 10.339, 11.653], [4.828, 9.212, 11.755], [6.695, 3.701, 9.236], [6.88, 1.986, 5.34], [7.811, 8.13, 5.575], [4.512, 8.522, 9.021], [0.859, 4.606, 8.493], [9.942, 2.173, 10.909], [0.635, 3.264, 11.088], [1.22, 8.806, 6.687], [10.046, 5.033, 13.335], [4.813, 5.287, 10.587], [9.922, 4.499, 5.95], [8.8, 5.603, 5.554], [1.813, 5.718, 7.798], [5.887, 7.891, 8.502], [1.027, 7.212, 11.814], [0.477, 3.836, 12.612], [6.315, 9.64, 12.171], [4.932, 5.23, 7.953], [3.539, 5.602, 5.731], [1.85, 10.002, 10.739], [6.218, 6.535, 14.584], [0.9, 5.006, 5.433], [4.704, 9.612, 10.193], [0.774, 9.282, 9.733], [7.78, 8.284, 10.242], [8.158, 8.133, 12.975], [4.967, 3.49, 6.039], [1.839, 7.519, 5.944], [1.476, 8.445, 12.802], [8.409, 1.913, 5.916], [7.998, 6.759, 7.791], [3.024, 1.074, 8.277], [6.341, 5.133, 22.145], [7.453, 3.383, 21.854], [4.739, 10.37, 19.543], [10.174, 10.381, 21.657], [8.564, 6.97, 18.041], [7.784, 1.634, 23.668], [6.397, 3.39, 18.011], [4.975, 1.63, 23.62], [10.173, 3.376, 21.652], [3.677, 10.38, 23.243], [0.148, 5.388, 17.472], [2.205, 10.38, 21.851], [7.455, 10.385, 21.855], [7.355, 5.254, 18.338], [1.09, 1.63, 22.133], [4.02, 2.838, 17.485], [1.091, 8.63, 22.136], [2.533, 8.631, 23.666], [2.532, 1.633, 23.659], [8.929, 3.38, 23.241], [1.091, 5.129, 22.134], [10.17, 3.347, 19.531], [8.936, 1.558, 19.831], [4.553, 1.177, 15.261], [6.342, 8.634, 22.143], [0.431, 7.88, 17.527], [10.083, 6.949, 19.502], [9.069, 3.006, 17.817], [4.925, 10.383, 21.66], [4.511, 6.762, 19.507], [2.327, 8.696, 17.796], [8.928, 10.383, 23.243], [7.786, 5.131, 23.67], [7.33, 8.62, 18.512], [10.227, 1.631, 23.613], [4.976, 5.132, 23.619], [2.204, 6.88, 21.852], [6.339, 1.634, 22.144], [2.866, 6.701, 18.115], [3.604, 1.63, 19.749], [3.678, 6.879, 23.244], [3.675, 3.38, 23.243], [10.131, 10.312, 19.531], [10.172, 6.879, 21.652], [4.975, 8.63, 23.616], [3.622, 8.645, 19.472], [2.532, 5.13, 23.665], [6.222, 10.345, 18.168], [3.684, 0.016, 17.725], [8.931, 6.881, 23.244], [7.785, 8.637, 23.67], [0.9, 1.607, 19.965], [2.264, 1.553, 18.177], [0.83, 5.257, 20.003], [4.924, 6.881, 21.66], [10.227, 5.128, 23.609], [4.924, 3.381, 21.661], [2.204, 3.382, 21.848], [10.227, 8.626, 23.612], [8.807, 5.036, 19.66], [0.836, 8.548, 20.022], [1.358, 3.367, 18.216], [7.136, 1.52, 16.315], [9.762, 6.905, 16.272], [8.816, 8.657, 19.845], [7.453, 6.884, 21.86], [7.55, 1.575, 18.418], [4.814, 3.302, 19.485], [6.158, 1.654, 19.976], [6.035, 6.9, 18.139], [6.035, 5.098, 19.968], [5.859, 3.806, 14.987], [1.958, 5.124, 18.46], [1.722, 1.357, 16.103], [7.19, 5.056, 14.576], [10.358, 6.31, 12.395], [10.449, 5.642, 14.824], [0.514, 1.337, 14.775], [8.487, 4.619, 13.385], [9.788, 4.053, 16.44], [1.358, 0.604, 13.189], [8.2, 5.151, 16.273], [8.456, 8.364, 15.779], [6.075, 8.639, 20.062], [8.645, 10.298, 17.842], [5.436, 2.496, 16.157], [6.275, 9.513, 15.412], [1.096, 10.379, 18.146], [4.489, 9.949, 15.934], [3.189, 8.719, 16.018], [7.076, 8.066, 14.454], [8.003, 10.29, 15.961], [9.563, 0.289, 15.122], [10.262, 3.007, 15.054]]}, "structure_after_r2SCAN": {"cell_angstrom": [10.5, 10.5, 29.0], "elements": "Si O Si Si Si O O O O Si O O Si O O O O O Si O O Si O O Si Si O Si O Si O O O O Si O O Si O Si O O O Si Si O Si Si Si O Si O O O Si O O O O O O O O Si O O O O O Si O O Hf O Hf O O O O O O Hf O O O Hf Hf O Hf O O Hf Hf Hf O O Hf O Hf O O Hf Hf Hf O Hf O O O Hf O O Hf Hf Hf O O O O O O Hf O O Hf O O O O O O O O O O Hf O O Hf Hf O O O O Ga O Ga O O Nb O Ga O O O O O Nb O O Ga O Ga Ga O O", "tags": "0000100111000100000111001101100111011011100001101100001110011011110010002212121222122121222221112111211221222211221221211221112222211111121111111111111111111111111111", "positions_angstrom": [[8.664, 9.329, 6.323], [10.185, 8.838, 6.262], [7.684, 6.596, 6.176], [7.259, 2.282, 8.602], [7.879, 8.949, 11.733], [2.057, 10.131, 6.244], [5.978, 1.662, 7.809], [4.228, 4.053, 19.595], [4.724, 7.504, 11.876], [2.77, 2.377, 9.177], [9.453, 3.037, 5.33], [3.985, 9.291, 7.72], [4.941, 5.082, 6.35], [10.153, 10.346, 9.525], [10.035, 4.465, 7.579], [1.264, 8.725, 8.308], [8.048, 9.364, 7.843], [1.68, 3.224, 8.376], [7.469, 8.053, 8.643], [3.796, 9.848, 12.621], [3.555, 7.346, 9.542], [2.21, 9.751, 12.296], [6.226, 5.941, 5.833], [8.746, 0.332, 5.713], [5.205, 4.331, 9.273], [3.89, 6.508, 10.898], [8.416, 2.32, 7.487], [9.194, 0.788, 10.454], [4.186, 3.098, 9.354], [5.539, 1.998, 6.263], [4.389, 0.881, 5.992], [2.424, 6.178, 11.496], [0.383, 7.821, 10.538], [7.818, 1.299, 9.759], [3.386, 0.126, 7.034], [2.077, 2.321, 10.656], [0.491, 4.513, 10.084], [2.026, 5.938, 6.197], [8.803, 10.294, 11.677], [4.946, 9.117, 11.759], [6.719, 3.702, 9.224], [6.88, 1.986, 5.34], [7.811, 8.13, 5.575], [4.512, 8.522, 9.021], [0.859, 4.606, 8.493], [9.982, 2.12, 10.907], [0.72, 3.159, 11.036], [1.22, 8.806, 6.687], [10.405, 4.779, 13.351], [4.862, 5.26, 10.564], [9.922, 4.499, 5.95], [8.8, 5.603, 5.554], [1.813, 5.718, 7.798], [5.887, 7.891, 8.502], [1.092, 7.09, 11.817], [0.815, 3.681, 12.559], [6.415, 9.499, 12.233], [4.932, 5.23, 7.953], [3.539, 5.602, 5.731], [1.937, 9.871, 10.698], [6.719, 5.922, 14.69], [0.9, 5.006, 5.433], [4.793, 9.57, 10.213], [0.78, 9.198, 9.755], [7.821, 8.244, 10.234], [8.348, 7.972, 12.905], [4.967, 3.49, 6.039], [1.839, 7.519, 5.944], [1.604, 8.319, 12.779], [8.409, 1.913, 5.916], [7.998, 6.759, 7.791], [3.024, 1.074, 8.277], [7.026, 4.289, 22.229], [8.138, 2.539, 21.939], [5.392, 9.549, 19.632], [10.86, 9.537, 21.741], [9.198, 6.166, 18.167], [8.469, 0.79, 23.753], [7.037, 2.584, 18.108], [5.66, 0.787, 23.705], [10.858, 2.532, 21.737], [4.362, 9.536, 23.328], [0.802, 4.638, 17.512], [2.89, 9.536, 21.936], [8.14, 9.541, 21.94], [8.007, 4.433, 18.465], [1.775, 0.786, 22.218], [4.66, 2.029, 17.6], [1.776, 7.786, 22.221], [3.218, 7.788, 23.751], [3.217, 0.789, 23.744], [9.614, 2.537, 23.326], [1.776, 4.285, 22.219], [10.841, 2.515, 19.629], [9.613, 0.729, 19.913], [5.163, 0.449, 15.338], [7.027, 7.791, 22.227], [1.05, 7.13, 17.634], [10.763, 6.131, 19.588], [9.694, 2.231, 17.928], [5.61, 9.539, 21.745], [5.173, 5.944, 19.596], [2.974, 7.871, 17.852], [9.614, 9.539, 23.328], [8.471, 4.288, 23.755], [7.99, 7.803, 18.627], [10.912, 0.788, 23.698], [5.661, 4.288, 23.704], [2.889, 6.036, 21.937], [7.024, 0.79, 22.228], [3.513, 5.887, 18.186], [4.264, 0.797, 19.838], [4.363, 6.036, 23.329], [4.36, 2.536, 23.328], [10.8, 9.481, 19.61], [10.857, 6.036, 21.737], [5.66, 7.786, 23.701], [4.294, 7.827, 19.517], [3.217, 4.286, 23.75], [6.887, 9.524, 18.29], [4.351, -0.781, 17.788], [9.616, 6.037, 23.329], [8.47, 7.793, 23.755], [1.576, 0.783, 20.045], [2.917, 0.751, 18.24], [1.513, 4.435, 20.077], [5.609, 6.037, 21.744], [10.912, 4.285, 23.694], [5.609, 2.537, 21.746], [2.889, 2.538, 21.933], [10.912, 7.782, 23.697], [9.492, 4.217, 19.752], [1.516, 7.714, 20.111], [2.0, 2.566, 18.308], [7.732, 0.74, 16.437], [10.331, 6.22, 16.385], [9.488, 7.844, 19.945], [8.139, 6.04, 21.944], [8.203, 0.762, 18.522], [5.463, 2.475, 19.581], [6.828, 0.838, 20.069], [6.682, 6.069, 18.236], [6.705, 4.267, 20.075], [6.426, 3.11, 15.133], [2.616, 4.311, 18.513], [2.29, 0.65, 16.188], [7.667, 4.428, 14.753], [10.5, 6.162, 12.505], [10.978, 5.205, 14.82], [0.986, 0.744, 14.928], [8.904, 4.227, 13.469], [10.35, 3.335, 16.588], [1.534, 0.447, 13.143], [8.779, 4.419, 16.384], [9.014, 7.622, 15.789], [6.729, 7.791, 20.158], [9.296, 9.484, 17.934], [6.058, 1.741, 16.253], [6.821, 8.799, 15.52], [1.781, 9.561, 18.241], [5.051, 9.214, 15.998], [3.756, 7.966, 16.051], [7.573, 7.436, 14.449], [8.563, 9.517, 16.055], [10.092, -0.379, 15.252], [10.796, 2.431, 15.123]]}, "run_times": ["melt and quench of 2 cells with the learned potential PET-MAD, 64 runs (166 atoms): 2,062 to 4,913 s each on 4 vCPUs (AMD EPYC, Intel Xeon).", "r²SCAN relaxation, 128 runs (166 atoms): 105 to 1,262 s each on 16 vCPUs (AMD EPYC, Intel Xeon).", "HSE06 single point, 4 runs (166 atoms): 441 to 734 s each on 16 vCPUs (AMD EPYC)."]}